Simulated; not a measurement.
{"formula": "CsRh(SO4)2", "space_group": "P-3", "property": "effective masses", "method": {"name": "r²SCAN without spin–orbit coupling or phonons, as the bare bands' conductivity masses, averaged over each edge's carriers at 300 K", "program": "The DFT code and BoltzTraP2 26.3.1"}, "notes": ["A carrier's mass is the harmonic mean over directions.", "The distance to the next band is the least at one k-point, among the states within 0.1 eV of the edge.", "Values are capped at 50 mₑ. A heavier mass is only rough, and the interpolation's noise can make it far too light.", "Coordinates of k are in the reciprocal axes of the conventional cell.", "The remaining notes are on the crystal's structure and ground state.", "In our tests on compounds of Rh, Ir, Pd, Pt or Au with oxygen or a halogen, the gap in r²SCAN was typically 30 to 50% narrower than HSE06's, which may itself be too wide."], "caution": "Some of these results are doubtful; see the notes after them.", "values": {"electron_mass_mₑ": 26, "electron_masses_by_direction_mₑ": {"in the ab plane": 19, "along c": "over 50"}, "electron_density_of_states_mass_mₑ": 32, "effective_density_of_conduction_states_at_300_K_per_cm3": 4.5e+21, "conduction_bottom_at": "near k = (0.29, −0.11, 0.27)", "distance_to_the_next_conduction_band_eV": 0.0, "hole_mass_mₑ": 25, "hole_masses_by_direction_mₑ": {"in the ab plane": 18, "along c": "over 50"}, "hole_density_of_states_mass_mₑ": 29, "effective_density_of_valence_states_at_300_K_per_cm3": 3.9e+21, "valence_top_at": "L", "distance_to_the_next_valence_band_eV": 0.28}, "structure": {"cell": {"a": 4.78, "c": 9.047}, "sites": [["Cs", "1a", 0, 0, 0], ["Rh", "1b", 0, 0, 0.5], ["S", "2d", "1/3", "2/3", 0.3118], ["O", "2d", "1/3", "2/3", 0.151], ["O", "6g", 0.0486, 0.3607, 0.3647]], "relaxed_in": "r²SCAN", "starting_structure": "a calculated one, made by putting other elements into a structure from the Materials Project or the Crystallography Open Database and relaxing it with the learned potential PET-OMat"}, "ground_state": {"method": "r²SCAN", "program": "dft", "energy_above_hull_meV_per_atom": 0, "magnetic_order": "none"}, "notes_on_the_results": {"notes": ["Electrons, whose edge lies at a point near k = (0.29, −0.11, 0.27): 18.7 mₑ in the ab plane and 96 along c, with a harmonic mean of 25.6. Their density-of-states mass, with all bands and valleys, is 31.6 mₑ. At the edge's own wavevector, the next band lies 0.07 eV higher. Among the states within 0.1 eV of the edge, that vertical distance falls to zero.", "Holes, whose edge lies at L: 17.5 mₑ in the ab plane and 210 along c, with a harmonic mean of 25.2. Their density-of-states mass, with all bands and valleys, is 28.7 mₑ. At the edge's own wavevector, the next band lies 0.30 eV lower. Among the states within 0.1 eV of the edge, that vertical distance falls to about 0.28 eV.", "The gap of these bands, 2.35 eV, is well under HSE06's with spin–orbit coupling, 3.98, but HSE06 can overstate the gaps of such compounds, so either may be the nearer."], "on_the_method": {"known_error": "We have no test on bands as narrow as its electrons' and holes', whose masses depend strongly on the functional, and whose real carriers often hop as small polarons."}}, "run_times": {"this_property": ["r²SCAN single point with band energies, 2 runs (12 atoms, 75 k-points): 10 s (bands at 2 k-points) and 19 s (bands at 68 k-points) on 4 vCPUs (Intel Xeon).", "r²SCAN single point with band energies, 3 runs (12 atoms, 75 k-points): from 8 s (bands at 98 k-points) to 14 s (bands at 320 k-points) on 16 vCPUs (Intel Xeon), summing to 35 s.", "BoltzTraP2, band interpolation and Boltzmann transport (12 atoms, 5 bands, 126 irreducible k-points): 4 s on 4 vCPUs (Intel Xeon).", "Together these used 12 vCPU-minutes."]}}